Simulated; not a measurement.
{"formula": "PbCd2MnCl8", "space_group": "P2/m", "property": "refractive index and optical absorption", "method": {"name": "r²SCAN+U+rVV10 by independent particles, moved to HSE06's gap, without excitons, local fields, phonons or spin–orbit coupling", "program": "dft", "known_error": "We have no test on magnets, and in our tests on 54 other crystals with direct gaps over 1.2 eV, it missed the refractive index measured below the gap by 3% on average."}, "notes": ["In a magnet one shift for all transitions is crude, and those within an ion's own shell, which colour many such crystals, are missing. If p, d or f levels of Pb form a band edge, spin–orbit coupling mixes them, which can brighten a weak or forbidden transition, though not one that parity forbids, and can shrink the spread between polarisations.", "The onsets share the error of HSE06's gap. In our tests on 44 magnetic insulators of 3d metals, HSE06 missed the measured gap, mostly an edge of absorption, by 0.7 eV on average, and was usually too wide.", "The remaining notes are on the crystal's structure and ground state.", "In our tests on five chlorides and bromides, the gap in r²SCAN with a U was up to 1.5 eV too narrow.", "r²SCAN+U+rVV10 can choose the wrong magnetic order, or give one to a crystal that really has none."], "values": {"refractive_index_at_long_wavelengths": 1.93, "electronic_permittivity": 3.72, "refractive_index_at_589_nm": 1.98, "refractive_index_at_589_nm_by_polarisation": {"at 40° from a": 1.95, "at 39° from c": 1.97, "along b": 2.01}, "birefringence_at_long_wavelengths": 0.049, "birefringence_at_589_nm": 0.053, "abbe_number": 26, "onset_of_direct_absorption_at_1_per_μm_eV": 4.45, "onset_above_band_gap_eV": 0.4, "onset_of_direct_absorption_at_10_per_μm_eV": 4.66, "direct_absorption_at_589_nm_per_μm": 0, "efficiency_of_an_ideal_solar_cell_0.5_μm_thick_by_direct_absorption_percent": 0.0}, "structure": {"cell": {"a": 6.02, "b": 7.99, "c": 6.346, "beta": 90.67}, "sites": [["Pb", "1a", 0, 0, 0], ["Cd", "2l", 0.5, 0.2611, 0.5], ["Mn", "1b", 0, 0.5, 0], ["Cl", "2m", 0.2703, 0, 0.6345], ["Cl", "2n", 0.2535, 0.5, 0.6646], ["Cl", "4o", 0.2465, 0.2778, 0.1591]], "relaxed_in": "r²SCAN+U+rVV10 (U = 1.7 eV on Mn)", "starting_structure": "a calculated one from the Alexandria database"}, "ground_state": {"method": "r²SCAN+U+rVV10", "program": "dft", "energy_above_hull_meV_per_atom": 44, "magnetic_order": "antiferromagnetic"}, "notes_on_the_results": {"notes": ["Every transition is moved up by 0.64 eV, which makes the least direct gap 4.06 eV, as in HSE06. That is also its band gap, to within 0.02 eV.", "The transition across r²SCAN+U+rVV10's least direct gap is weak: its Kane energy 2|p|²/m is 0.03 eV, as a mean over polarisations. The first transition at that point whose mean Kane energy is 1 eV or more lies 0.72 eV higher.", "Direct absorption that is under 1 per μm, but can still matter in a thick piece, begins at the least direct gap of 4.06 eV.", "Some polarisation reaches 1 per μm at 4.43 eV, and at 4.57 eV all of them do, a spread of 0.14 eV. The first polarisation lies at 38° from c and the last at 36° from a, 88° apart.", "Up to 11 eV, the mean ε₂, smoothed by 0.1 eV, has peaks of 4.6 at 6.4 eV, 4.8 at 7.3 eV and 3.6 at 8.5 eV."]}, "run_times": {"this_property": ["HSE06 single point with band energies (24 atoms, 12 k-points, bands at 4 k-points, spin-polarised): 1.8 min on 16 vCPUs (Intel Xeon).", "r²SCAN+U+rVV10 single point with independent-particle optics (24 atoms, 72 k-points, 36-point k-mesh for the optics, 246 bands, k·p interpolation between the k-points, spin-polarised): 1.7 min on 16 vCPUs (Intel Xeon).", "r²SCAN+U+rVV10 single point with independent-particle optics (24 atoms, 72 k-points, 1 k-point for the optics, 59 empty bands, spin-polarised): 99 s on 16 vCPUs (Intel Xeon).", "Together these used 81 vCPU-minutes."]}}